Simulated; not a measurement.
{"formula": "BaCu4Si2", "space_group": "I4/mcm", "property": "Bader charges", "method": {"name": "r²SCAN, with Bader's analysis of the density", "program": "our DFT code", "known_error": "In our tests on over 100 crystals, our DFT code's and VASP's mean charges of an element differed by 0.01 e in the median, and by about 0.3 e at most, in perchlorates, where our DFT code's match a calculation with all the electrons."}, "notes": ["A Bader charge is not an oxidation state: in a salt it's usually smaller, and in an alloy it also counts how the atoms share the space.", "Our own script averages the atoms' charges, and gives any maximum of the density on a bond between two like atoms of a non-metal or metalloid to those atoms.", "Electrons between the atoms, as in an electride, count as an atom's unless the density has a maximum there."], "structure": {"cell": {"a": 7.958, "c": 7.145}, "sites": [["Ba", "4a", 0, 0, 0.25], ["Cu", "16l", 0.142, 0.642, 0.1646], ["Si", "8h", 0.352, 0.852, 0]], "relaxed_in": "r²SCAN", "starting_structure": "a calculated one from the Alexandria database"}, "values": {"mean_charges_e": {"Ba": 1.17, "Cu": -0.14, "Si": -0.3}, "mean_basin_volumes_Å3": {"Ba": 23.5, "Cu": 13.3, "Si": 18.1}}, "ground_state": {"method": "r²SCAN", "program": "our DFT code", "energy_above_hull_meV_per_atom": 77, "magnetic_order": "none"}, "run_times": {"this_property": ["Our DFT code, r²SCAN single point with Bader charges (14 atoms, 8×8×8 k-mesh): 70 s on 4 vCPUs (Intel Xeon)."]}}